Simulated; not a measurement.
{"formula": "Rh2Pd3", "space_group": "R-3m", "property": "magnetic moments under pressure", "method": {"name": "r²SCAN, from cells of slightly less and more volume with the shape and atoms relaxed, at 0 K", "program": "dft", "known_error": "In our tests of r²SCAN on three strongly magnetic metals, the net moment's fall with pressure was within 12% of the measured one in two of them, but three times too small in YFe₂, and in 29 crystals whose d ln m/d ln V was 1 or more, another meta-GGA found no magnetic order in half, and typically differed by a factor of two in the rest."}, "caution": "Some of these results are doubtful; see the notes after them.", "values": {"log_moment_slope_with_log_volume": null, "hydrostatic_bulk_modulus_GPa": 210}, "structure": {"cell": {"a": 2.735, "c": 33.381}, "sites": [["Rh", "6c", 0, 0, 0.198], ["Pd", "3a", 0, 0, 0], ["Pd", "6c", 0, 0, 0.4019]], "relaxed_in": "r²SCAN", "starting_structure": "a calculated one from the Alexandria database"}, "ground_state": {"method": "r²SCAN", "program": "dft", "energy_above_hull_meV_per_atom": 33, "magnetic_order": "ferromagnetic", "kind_of_order_is_decided_in_this_method": false}, "notes_on_the_results": {"notes": ["With 2% less and more volume (steps of 0.02 in ln V), and the shape and atoms relaxed, in the same magnetic order, the pressure changes by +4.50 and −3.90 GPa, which is a bulk modulus of 210 GPa. Each 1% of volume changes a by 0.30% and c by 0.40%.", "The moments are lost when squeezed, so no slope is given. From the squeezed cell to the stretched one, the integral of the spin density's size is 0.000, 0.142 and 0.259 μB per atom.", "Its elastic constants didn't settle whether the structure is mechanically stable, and these results are for it with its symmetry kept.", "The remaining notes are on the crystal's structure and ground state.", "The magnetic order is undecided, since the lowest states are too close to rank with confidence. DFT often gives a metal weak moments that the real one lacks, so this one's may not be real."]}, "run_times": {"this_property": ["r²SCAN relaxation in a fixed cell, 9 runs (5 atoms, 1,568 k-points, spin-polarised): from 10 s (2 steps) to 48 s (3 steps) on 16 vCPUs, summing to 4.0 min."]}}